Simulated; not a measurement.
{"formula": "TiRuRhPt", "space_group": "Pmmm", "property": "plasma frequency and Fermi velocity", "method": {"name": "r²SCAN", "program": "The DFT code and BoltzTraP2 26.3.1", "known_error": "In our tests on 28 metals, its plasma frequencies missed the measured ones by 13% in the median and were mostly too high, most of all in the magnets Fe and FeSn, at 1.7 and 2.6 times the measured."}, "notes": ["BoltzTraP2 interpolated the bands from 559 irreducible k-points. The sums over the Fermi surface are at 300 K, without spin–orbit coupling. The plasma frequency is Drude's, unscreened. All electrons are taken to have one mean free path λ, which isn't calculated. Correlations that make electrons heavier are left out."], "structure": {"cell": {"a": 3.813, "b": 3.829, "c": 3.905}, "sites": [["Ti", "1a", 0, 0, 0], ["Ru", "1f", 0.5, 0.5, 0], ["Rh", "1d", 0.5, 0, 0.5], ["Pt", "1g", 0, 0.5, 0.5]], "relaxed_in": "r²SCAN", "starting_structure": "a calculated one from the Alexandria database"}, "values": {"plasma_frequency_eV": 5.88, "rms_fermi_velocity_1e5_m_per_s": 4.78, "resistivity_times_mean_free_path_1e-16_ohm_m2": 7.43, "lowest_plasma_frequency_eV": 5.45, "highest_plasma_frequency_eV": 6.39, "resistivity_times_mean_free_path_along_best_axis_1e-16_ohm_m2": 6.99, "resistivity_times_mean_free_path_along_worst_axis_1e-16_ohm_m2": 8.11}, "ground_state": {"method": "r²SCAN", "program": "dft", "energy_above_hull_meV_per_atom": 55, "magnetic_order": "none"}, "notes_on_the_results": {"notes": ["The plasma frequency is 6.39 eV along c, 5.77 along b and 5.45 along a, with a root mean square of 5.88. On their own k-mesh, these sums have 0.83 states per eV and atom at the Fermi level.", "The resistivity times λ is 6.99 × 10⁻¹⁶ Ω m² along c, 7.29 along b and 8.11 along a, with a harmonic mean of 7.43."]}, "run_times": {"this_property": ["r²SCAN single point with band energies, 3 runs (4 atoms, 700 k-points): from 12 s (bands at 221 k-points) to 15 s (bands at 320 k-points) on 4 vCPUs (AMD EPYC), summing to 42 s.", "BoltzTraP2, band interpolation and Boltzmann transport, 2 runs (4 atoms, 6 bands): 8 s (221 irreducible k-points) and 10 s (559 irreducible k-points) on 4 vCPUs (AMD EPYC).", "Together these used 4.0 vCPU-minutes."]}}